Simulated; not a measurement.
{"formula": "Dy6Ni2Ga", "space_group": "Immm", "property": "orbital make-up of the electronic states", "method": {"name": "r²SCAN, with Löwdin's projections of the states", "program": "our DFT code", "known_error": "In our tests on 61 crystals, our DFT code and VASP agreed within 0.05 eV on a centre and 1 point on a share nine times in ten, but another choice of orbitals often changes a share by 10 to 60% of itself, and typically moves a centre by 0.1 eV, or by 0.3 for an early metal's d and 0.7 for a metal's p."}, "notes": ["Our DFT code projects the states on free atoms' orbitals, made orthogonal by Löwdin's method, and our own script averages over energy, so counts and shares are approximate.", "A shell's centre is the mean energy of the middle 80% of its filled states, over all its element's atoms, and its marks are the means around their 10% and 90% points. Its count includes its share of the bonds, so a formally empty shell has one too.", "Energies are from the Fermi level, and states are counted down to −12 eV, or −17 for Dy 5d, Ga 4s and Ga 4p. A shell may have gaps between its marks, so its centre is a mean and needn't be a level. Weight in a distant band can pull a mark far out, and the centre too.", "Densities of states are of both spins, and are converged to about 5%, except beside narrow peaks and in dips. Those at the Fermi level are averaged over about 0.1 eV, so beside a steep edge they take in its tail.", "The rest of the states lies in shells that aren't named, such as most elements' outer s, or in no orbital, as between the atoms. Most metals' empty p shells aren't projected on, so their neighbours' counts and shares take in part of that weight.", "The d shell of Dy is wide enough to take in part of the neighbours' states, so its weight in the filled states and at the Fermi level can be too high.", "The remaining notes are on the crystal's structure and ground state.", "Dy is calculated as trivalent, with its 4f electrons held in the core, so their moment and levels are left out. Its PAW file is pslibrary's, regenerated with an added f projector that was set by agreement with VASP."], "structure": {"cell": {"a": 9.201, "b": 9.587, "c": 9.855}, "sites": [["Dy", "8l", 0, 0.304, 0.234], ["Dy", "8m", 0.1929, 0, 0.1725], ["Dy", "8n", 0.2861, 0.3208, 0], ["Ni", "4g", 0, 0.1503, 0], ["Ni", "4i", 0, 0, 0.3775], ["Ga", "2b", 0, 0.5, 0.5], ["Ga", "2d", 0.5, 0, 0.5]], "relaxed_in": "r²SCAN", "starting_structure": "a calculated one from the Materials Project"}, "values": {"filled_shells": {"Dy 5d": {"electrons_per_atom": 2.1, "centre_eV": -1.62, "lower_mark_eV": -3.5, "upper_mark_eV": -0.3}, "Ni 3d": {"electrons_per_atom": 8.8, "centre_eV": -2.14, "lower_mark_eV": -2.8, "upper_mark_eV": -1.3}, "Ga 4s": {"electrons_per_atom": 1.2, "centre_eV": -6.28, "lower_mark_eV": -7.0, "upper_mark_eV": -3.6}, "Ga 4p": {"electrons_per_atom": 2.5, "centre_eV": -1.79, "lower_mark_eV": -3.5, "upper_mark_eV": -0.6}}, "states_at_the_fermi_level_per_eV_per_atom": 0.82, "mean_states_per_eV_per_atom_in_ranges_from_the_fermi_level": {"−1.5 to 0 eV": 0.8, "−0.3 to 0 eV": 0.81, "0 to 0.3 eV": 0.77, "0 to 1.5 eV": 1.08}, "shares_at_the_fermi_level_percent": {"Dy 5d": 70, "Ni 3d": 10, "Ga 4p": 4, "Ga 4s": 1, "the rest": 15}, "states_at_the_fermi_level_per_eV_per_atom_of_its_element": {"Dy 5d": 0.86, "Ni 3d": 0.36, "Ga 4s": 0.04, "Ga 4p": 0.32}}, "ground_state": {"method": "r²SCAN", "program": "our DFT code", "energy_above_hull_meV_per_atom": 4, "magnetic_order_without_4f_moments": "none"}, "notes_on_the_results": {"notes": ["Within 1.5 eV of the Fermi level the density of states, per eV and atom and averaged over about 0.1 eV, is highest (1.51) at +1.20 eV. Within 1.5 eV of the Fermi level it is lowest (0.60) at −1.35 eV."]}, "run_times": {"this_property": ["Our DFT code, r²SCAN single point with density of states (18 atoms, 6×6×6 k-mesh, 10×10×10 k-mesh for the density of states): 98 s on 16 vCPUs (AMD EPYC)."]}}